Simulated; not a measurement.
{"title": "Diffusion of O through Nb₄N₃, as an interstitial", "series": ["Light impurities in Nb₄N₃, between the sites", "O in conducting nitrides, between the sites"], "method": "Plane-wave PAW DFT in VASP 6.6.1, in a neutral periodic cell of the ideal crystal, of fixed size, with no spin–orbit coupling. The supercells have no spin, though PBEsol tested the guest's main structures for a moment. The learned potentials PET-OMat-S 1.0 and PET-MAD-S 1.6 proposed structures and shaped the optimiser's steps, and give none of the values. r²SCAN relaxed them with quicker settings: a coarse 2×2×2 k-mesh, a smearing of 0.2 eV, a cutoff of 400 eV, and softer PAW datasets, some with fewer semicore shells. Those also gave the guest's force constants, by central differences with the host held still. Its final energies are single points at 500 eV, with the recommended or harder datasets, on a 5×5×5 mesh in the coarse mesh's density (Harris's energy), extrapolated from a smearing of 0.1 eV to none. For those each structure was given any symmetry that it had within 0.1 Å, and stretched to those datasets' lattice, which was relaxed at 800 eV. r²SCAN+rVV10, PBEsol and RPBE gave single points at those structures on the coarse mesh, stretched to each one's own lattice (for r²SCAN+rVV10 only to first order, by the pressure), and take r²SCAN's correction for the mesh and its force constants. Each relaxed its own gases and elements.", "search": "Between them the potentials found 60 forms and tried 310 paths. r²SCAN's runs on those that could matter numbered 141 for single points, 8 for relaxations and 12 for searches for saddles. Each new saddle that converged was followed down to its ends. Twenty random cases were searched again, harder and from another seed but with the same potentials. They gave no path that was over 0.02 eV (1%) lower. The guest may push out a host atom that stays near, but the crystal has no other defect. In a real film, grain boundaries are often much faster than the lattice.", "definitions": "A migration barrier is the highest saddle of the lowest path found on which the guest can travel without end in those directions, over its lowest form. Directions are on the conventional cell's three axes. The diffusivity is a lone interstitial's, from harmonic transition-state theory for each hop found, summed over the crystal's network of them. It counts only the guest's own vibrations, and leaves out the host's, tunnelling, recrossing, expansion, melting and changes of phase. The theory fails where a barrier is under a few kT, and an error of 0.1 eV is 0.75 decades at 400 °C. The activation energy and D₀ are those of the tangent to ln D against 1/kT. The permeability is the interstitials' steady flux times a film's thickness, with 1 bar of each named gas on one side and no guest on the other. It assumes a dilute solution, surfaces in equilibrium with the gases, and that no compound of the guest forms, so under a reactive gas it's only a coefficient, to be scaled down to the guest's real activity. A relaxation volume is the defect's swelling of the crystal at a fixed shape: the rise in the cell's pressure times its volume, over the bulk modulus for an even scaling of the perfect crystal. A free crystal's can differ much where the crystal is anisotropic or its atoms shift under pressure, and a small one even in sign. The strain energy is roughly what the even swelling would release, and hasn't been taken off.", "known_errors": "The main method was set against measurements of B, C, N or O in compounds: 1 of its activation energies was off by 8% (0.17 eV too high). That had too few cases for a verdict. Any other quantity here is unchecked. In tests, a still finer mesh moved barriers by up to 0.04 eV (3%) in eight cases, harder datasets at 600 eV by up to 0.01 eV (1%) in six, and a self-consistent density by as much in five. The fine mesh's own correction can be 0.2 eV (about 10%), so the path that the coarse one chose may not be quite the lowest. The cell's size wasn't tested. Relaxation volumes come from the coarse mesh, and were up to 12% off for five interstitials, and probably about 20% for copper's vacancy, though one doubtful test gave 50%. A hop that seemed to lie well under the highest had only one single point, which can miss its top.", "doubts": ["Some of these results are doubtful; see the notes after them."], "host": {"name": "Nb₄N₃", "structure": "Nb₄N₃ type, which is rock salt with ordered vacancies on a quarter of the nitrogen sites", "space_group": "I4/mmm (139)", "r²SCAN lattice constants, Å": [4.394, 4.394, 8.611], "r²SCAN bulk modulus, under a uniform stretch with no relaxation, GPa": 301, "supercell": "112 sites, about 12 Å or more from their images", "formation energy, eV per atom": {"r²SCAN": -1.14, "r²SCAN+rVV10": -1.21, "PBEsol": -1.19, "RPBE": -0.85}, "r²SCAN mean Bader charges, e": {"Nb": 1.34, "N": -1.79}}, "traps": "In r²SCAN, the N vacancy binds this guest by 1.13 eV. In r²SCAN, the Nb vacancy binds this guest by 1.43 eV. That vacancy isn't a plain one: with the guest a host atom leaves its site. Such traps lower the effective diffusivity, but not the steady permeation by interstitials.", "values": {"migration barrier within the (0 0 1) plane, eV": {"static": {"r²SCAN": 3.35, "r²SCAN+rVV10": 3.42, "PBEsol": 3.5, "RPBE": 3.15}, "with zero-point energies": {"r²SCAN": 3.34, "r²SCAN+rVV10": 3.41, "PBEsol": 3.48, "RPBE": 3.13}}, "agreement": "r²SCAN, r²SCAN+rVV10, PBEsol and RPBE put the lowest static barrier from 3.15 to 3.50 eV, a spread of 10% of r²SCAN's value.", "directions": "No way in all three dimensions was established.", "diffusivity in the fastest direction": {"direction, in r²SCAN at 400 °C": "within the (0 0 1) plane", "log₁₀ D, with D in m²/s": {"100 °C": {"r²SCAN": -51.6, "r²SCAN+rVV10": -52.5, "PBEsol": -53.5, "RPBE": -48.8}, "400 °C": {"r²SCAN": -31.5, "r²SCAN+rVV10": -32.0, "PBEsol": -32.5, "RPBE": -29.9}, "800 °C": {"r²SCAN": -22.2, "r²SCAN+rVV10": -22.5, "PBEsol": -22.8, "RPBE": -21.2}}, "activation energy at 400 °C, eV": {"r²SCAN": 3.34, "r²SCAN+rVV10": 3.41, "PBEsol": 3.48, "RPBE": 3.13}, "log₁₀ D₀ at 400 °C, with D₀ in m²/s": {"r²SCAN": -6.5, "r²SCAN+rVV10": -6.5, "PBEsol": -6.5, "RPBE": -6.5}}, "log₁₀ of the permeability in the fastest direction, in atoms m⁻¹ s⁻¹": {"under O₂": {"100 °C": {"r²SCAN": 8.5, "r²SCAN+rVV10": 9.3, "PBEsol": 6.9, "RPBE": 2.4}, "400 °C": {"r²SCAN": 12.8, "r²SCAN+rVV10": 13.2, "PBEsol": 11.9, "RPBE": 9.3}, "800 °C": {"r²SCAN": 14.8, "r²SCAN+rVV10": 15.0, "PBEsol": 14.2, "RPBE": 12.6}}, "under H₂O and H₂": {"100 °C": {"r²SCAN": -19.8, "r²SCAN+rVV10": -19.0, "PBEsol": -23.4, "RPBE": -24.4}, "400 °C": {"r²SCAN": -1.8, "r²SCAN+rVV10": -1.4, "PBEsol": -3.8, "RPBE": -4.3}, "800 °C": {"r²SCAN": 6.7, "r²SCAN+rVV10": 7.0, "PBEsol": 5.5, "RPBE": 5.1}}}}, "the lowest form, in r²SCAN": {"form": "The guest is on a site of N, 0.06 Å from its centre. An atom of N (3.0 Å from the guest) lies off the sites, or shares one.", "guest's nearest atoms' distances, Å": {"Nb": [2.25, 2.25, 2.3, 2.3, 2.33, 2.38]}, "guest's Bader charge, e": -1.42, "guest's Bader volume, Å³": 10.0, "quanta of the guest's vibrations, meV": [42, 45, 52], "relaxation volume, Å³": 4.0, "strain energy of the fixed cell, eV": 0.01, "atoms around the guest (x y z from it, Å)": "Nb 0.00 -0.21 2.24; Nb 0.00 -0.08 -2.25; Nb 2.29 -0.09 -0.15; Nb -2.29 -0.09 -0.15; Nb 0.00 -2.33 0.14; Nb 0.00 2.38 0.00; N 0.00 2.12 2.13; N 2.18 2.10 -0.02; N -2.18 2.10 -0.02; N 0.00 2.11 -2.20; N -2.20 -0.07 2.14; N 2.20 -0.07 2.14; N 0.00 -2.27 -2.15; N -2.19 -2.27 -0.01; N 2.19 -2.27 -0.01"}, "the highest saddle for travel within the (0 0 1) plane, in r²SCAN": {"on a hop in which": "an atom of N moves 1.67 Å", "form": "The guest lies 1.98 Å from the nearest site, which is one of Nb. Site with no atom of its own within 0.7 Å: N (3.4 Å from the guest). An atom of N (3.7 Å from the guest) lies off the sites, or shares one.", "guest's nearest atoms' distances, Å": {"Nb": [2.2, 2.26, 2.28, 2.31, 2.37, 2.39]}, "guest's Bader charge, e": -1.38, "guest's Bader volume, Å³": 9.9, "quanta of the guest's vibrations, meV": [34, 41, 53], "relaxation volume, Å³": 9.4, "strain energy of the fixed cell, eV": 0.06, "atoms around the guest (x y z from it, Å)": "Nb 2.20 0.07 -0.07; Nb -2.26 -0.09 -0.07; Nb 0.33 -0.15 -2.25; Nb 0.16 -0.12 2.30; Nb 0.19 2.36 -0.03; Nb 0.25 -2.38 -0.02; N -1.99 -0.10 2.08; N -1.99 2.08 -0.03; N -1.93 -0.09 -2.22; N 0.23 2.11 2.12; N -1.97 -2.28 -0.03; N 0.20 2.09 -2.19; N 0.29 -2.32 2.15; N 0.22 -2.33 -2.19; N 2.37 -0.02 2.17; N 2.41 2.21 -0.03; N 2.53 -0.09 -2.20"}, "path": {"about": "These hops can be repeated without end, with any steps between forms that differ by under 0.35 Å, which are taken to have no barrier and aren't listed. Energies here are r²SCAN's with the quicker settings, which can be 0.1 eV or more off, over form A, which is the lowest. A form with no energy wasn't fully relaxed in DFT, and its shape may be a learned potential's. A is in none of these hops, so the barrier includes their forms' height over it, and reaching them from A may cost more.", "forms": {"A": {"energy, eV": 0.0, "form": "The guest is on a site of N, 0.06 Å from its centre. An atom of N (3.0 Å from the guest) lies off the sites, or shares one.", "guest's nearest atoms' distances, Å": {"Nb": [2.25, 2.25, 2.3, 2.3, 2.33, 2.38]}}, "B": {"energy, eV": 0.14, "form": "The guest lies 2.07 Å from the nearest site, which is one of Nb.", "guest's nearest atoms' distances, Å": {"Nb": [2.31, 2.31, 2.38, 2.38, 2.38, 2.38]}}, "C": {"energy, eV": null, "form": "The guest lies 2.01 Å from the nearest site, which is one of Nb. Site with no atom of its own within 0.7 Å: N (3.3 Å from the guest). An atom of N (3.8 Å from the guest) lies off the sites, or shares one.", "guest's nearest atoms' distances, Å": {"Nb": [2.2, 2.27, 2.28, 2.32, 2.37, 2.39]}}, "D": {"energy, eV": null, "form": "The guest lies 2.07 Å from the nearest site, which is one of Nb. Site with no atom of its own within 0.7 Å: N (3.2 Å from the guest). An atom of N (4.5 Å from the guest) lies off the sites, or shares one.", "guest's nearest atoms' distances, Å": {"Nb": [2.31, 2.32, 2.32, 2.36, 2.41, 2.42]}}, "E": {"energy, eV": 0.18, "form": "The guest is on a site of N, 0.02 Å from its centre. An atom of N (3.1 Å from the guest) lies off the sites, or shares one.", "guest's nearest atoms' distances, Å": {"Nb": [2.28, 2.28, 2.28, 2.28, 2.38, 2.38]}}}, "hops": [{"from": "B", "to": "C", "in which": "an atom of N moves 1.67 Å", "top, eV": 3.25}, {"from": "C", "to": "D", "in which": "an atom of N moves 1.63 Å", "top, eV": 3.23}, {"from": "D", "to": "E", "top, eV": null, "note": "No saddle was shown to join these forms. The path is a learned potential's or a straight one, which DFT checked only by single points."}, {"from": "E", "to": "D", "top, eV": null, "note": "No saddle was shown to join these forms. The path is a learned potential's or a straight one, which DFT checked only by single points."}, {"from": "D", "to": "C", "in which": "an atom of N moves 1.63 Å", "top, eV": 3.23}, {"from": "C", "to": "B", "in which": "an atom of N moves 1.67 Å", "top, eV": 3.25}]}, "notes_on_the_results": {"doubts": ["This crystal has empty places, and in the lowest interstitial at least one of its atoms has left its own site, which may take a high barrier. By the quicker settings, the guest in the undisturbed crystal lies about 0.1 eV higher, and would have a higher solution energy, a stronger binding to vacancies and perhaps a lower barrier, by up to that much.", "At a limiting saddle it's mostly the host's atoms that move, so its prefactor assumes a quantum of 20 meV for them.", "So high a barrier has many rival paths, and may be too high."]}, "run_times": ["a perfect crystal, relaxed in r²SCAN in VASP, 3 runs (1 to 7 atoms): 56 to 2,608 s each on 32 vCPUs (AMD EPYC, Intel Xeon).", "a perfect crystal, relaxed in PBEsol in VASP, 2 runs (1 to 7 atoms): 43 to 1,751 s each on 32 vCPUs (AMD EPYC).", "a perfect crystal, relaxed in RPBE in VASP, 2 runs (1 to 7 atoms): 41 to 1,654 s each on 32 vCPUs (AMD EPYC, Intel Xeon).", "a perfect crystal, relaxed in r²SCAN+rVV10 in VASP, 2 runs (1 to 7 atoms): 102 to 1,977 s each on 32 vCPUs (AMD EPYC).", "a reference gas, relaxed in r²SCAN in VASP, with its vibrations, 4 runs (2 to 3 atoms): 197 to 478 s each on 16 vCPUs (AMD EPYC).", "a reference gas, relaxed in PBEsol in VASP, with its vibrations, 4 runs (2 to 3 atoms): 131 to 297 s each on 16 vCPUs (AMD EPYC, Intel Xeon).", "a reference gas, relaxed in RPBE in VASP, with its vibrations, 4 runs (2 to 3 atoms): 90 to 297 s each on 16 vCPUs (AMD EPYC, Intel Xeon).", "a reference gas, relaxed in r²SCAN+rVV10 in VASP, with its vibrations, 4 runs (2 to 3 atoms): 550 to 1,448 s each on 16 vCPUs (AMD EPYC).", "single points in r²SCAN and r²SCAN+rVV10 in VASP, with Bader charges by critic2, and r²SCAN's levels on the fine mesh, 8 runs (112 to 113 atoms): 3,075 to 15,125 s each on 32 vCPUs (AMD EPYC, Intel Xeon).", "a PBEsol single point in VASP, on the coarse mesh, 8 runs (112 to 113 atoms): 923 to 1,336 s each on 16 vCPUs (AMD EPYC, Intel Xeon).", "a RPBE single point in VASP, on the coarse mesh, 8 runs (112 to 113 atoms): 964 to 1,761 s each on 16 vCPUs (AMD EPYC, Intel Xeon).", "a search for forms and paths with the learned potential PET-OMat-S 1.0, which only proposes structures (113 atoms): 1,824 s on 8 vCPUs (AMD EPYC).", "a search for forms and paths with the learned potential PET-MAD-S 1.6, which only proposes structures (113 atoms): 3,883 s on 8 vCPUs (AMD EPYC).", "the choice of the next runs, with any further paths from the learned potential PET-OMat-S 1.0, 15 runs: 3 to 170 s each on 4 vCPUs (AMD EPYC, Intel Xeon).", "a r²SCAN single point in VASP, to screen a proposed structure, 141 runs (113 atoms): 621 to 1,966 s each on 16 vCPUs (AMD EPYC, Intel Xeon).", "a r²SCAN relaxation in VASP, with the guest's force constants, 8 runs (113 atoms): 3,392 to 12,127 s each on 32 vCPUs (AMD EPYC, Intel Xeon).", "a r²SCAN search for a saddle in VASP, with the guest's force constants and a descent to its ends, 12 runs (113 atoms): 6,790 to 15,013 s each on 32 vCPUs (AMD EPYC, Intel Xeon).", "PBEsol single points in VASP, with and without spin, 2 runs (113 atoms): 2,529 to 4,064 s each on 16 vCPUs (AMD EPYC, Intel Xeon)."]}